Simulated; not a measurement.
{"formula": "GeAsSe", "space_group": "Pnna", "property": "point defect", "of": {"defect": "I on Se's site"}, "method": {"name": "HSE06 supercell at one k-point, with the atoms relaxed from where r²SCAN+rVV10 left them after a search in PBEsol, and corrected for its size, with r²SCAN+rVV10's changes of energy in a larger supercell of 96 atoms", "program": "VASP 6.6.1, with our DFT code for the band gap and the permittivities, and pydefect 0.10.1 for the correction", "known_error": "Twenty donors' levels were 0.13 eV from measured ones on average, but the eight deeper than 0.1 eV were 0.3 off and the worst 1.2; those tests had no larger supercell and no relaxation in the hybrid."}, "notes": ["Charges from +1 to −1 were calculated, in a supercell of 48 atoms whose images lie 10.2 Å apart. There, at one mean-value k-point, away from Γ, VASP relaxed ten defect structures with PBEsol, and then, with r²SCAN+rVV10, the best at each charge that the defect held. A relaxation stops, often at its first step in the second functional, once it is predicted to gain under 4 meV more in the first or 8 meV in the second, and that gain is counted. One that runs out of steps may have up to 50 meV left. The size correction (after Kumagai and Oba) uses a static permittivity of 7.4 to 12.9 by axis.", "Only the nearest neighbours are listed, so longer bonds may be left out.", "The remaining notes are on the crystal's structure and ground state.", "The gap in r²SCAN+rVV10 is typically 20 to 30% too narrow, by our tests."], "structure": {"cell": {"a": 5.085, "b": 10.188, "c": 11.907}, "sites": [["Ge", "4c", 0.25, 0, 0.2343], ["Ge", "4d", 0.7052, 0.25, 0.25], ["As", "8e", 0.0785, 0.5855, 0.8688], ["Se", "8e", 0.0716, 0.6566, 0.39]], "relaxed_in": "r²SCAN+rVV10", "starting_structure": "a measured one from the Crystallography Open Database"}, "values": {"host_band_gap_eV": 2.31, "stable_charges": [1, -1], "transition_levels": [{"charges": "+1/-1", "above_valence_band_eV": 1.67, "below_conduction_band_eV": 0.63}]}, "ground_state": {"method": "r²SCAN+rVV10", "program": "our DFT code", "energy_above_hull_meV_per_atom": 0, "magnetic_order": "none"}, "notes_on_the_results": {"notes": ["VASP then relaxed the perfect cell and three of the defect's structures in HSE06, on the same lattice but without dispersion forces. The perfect cell's atoms moved by up to 0.03 Å, which gained 0.04 eV, and the defect's structures were given the same moves beforehand. The valence-band top is the perfect cell's highest level, moved by r²SCAN's step from its k-point to the true top. The gap of 2.31 eV is HSE06's by our DFT code on r²SCAN's structure, plus the 0.04 eV by which relaxing widened it at the cell's k-point.", "With r²SCAN+rVV10, VASP also relaxed the states that are stable or nearly so in a larger supercell, of 96 atoms whose images lie 14.4 Å apart, and corrected them likewise. That changed their energies by 0.00 eV at +1, +0.03 eV at 0 and +0.08 eV at −1. HSE06 wasn't run in that cell, and its energies at those charges are given the same changes.", "As the Fermi level rises through the gap, the defect's charge goes from +1 to −1. (+1/−1) lies 1.67 eV above the valence-band top and 0.63 eV below the conduction-band bottom. It takes more than one electron at once (negative U), and there the charge 0 lies 0.10 eV higher.", "Counting from the valence-band top, the study from r²SCAN+rVV10's energies, in HSE06's gap of 2.27 eV on r²SCAN's structure, has (+1/−1) at 1.54 eV.", "At a charge of +1, it has 2 Ge at 2.61 to 2.69 Å, where Se had 2 Ge at 2.36 Å. At a charge of −1, it has 1 Ge at 2.54 Å, where Se had 2 Ge at 2.36 Å, and one Ge atom has moved 1.6 Å away from the defect's site.", "The defect's own relaxation in HSE06 gained 0.02 eV at +1, 0.01 eV at 0 and 0.02 eV at −1.", "The following capture's numbers are only for information, and aren't settled, since one of its two states isn't counted as stable. At a charge of −1 the defect can capture a hole from the valence-band top, which frees 1.57 eV. The atoms then move, by 4.7 amu^½ Å in mass-weighted distance, and give 0.32 eV to phonons, so the emission peaks at 1.24 eV. Of that relaxation, 0.04 eV is the correction for the cell's size, mostly for the ions' polarisation beyond it. The motion and its forces are only those within the cell. By the forces that set off that motion, the phonons' mean energy is 17 meV, and so the Huang–Rhys factor is 20. That makes the band 0.17 eV wide at half its height in the cold, and 0.31 eV at 300 K. The two states' parabolas cross 1.2 eV up, which is the classical barrier to capture without light. Any error in HSE06's gap passes into these energies. This capture is at the level (0/−1), 1.57 eV above the valence-band top and 0.74 eV below the conduction-band bottom. That isn't among the levels above, since the state at a charge of 0 misses being stable by 0.10 eV where it comes nearest. In that state, with one unpaired electron and 40% of the atoms' spin on one Ge, it has 1 Ge at 2.54 Å, where Se had 2 Ge at 2.36 Å, and one Ge atom has moved 1.3 Å away from the defect's site."]}, "run_times": {"this_property": ["Our DFT code, r²SCAN single point (24 atoms, 16 k-points): 13 s on 4 vCPUs (AMD EPYC).", "Our DFT code, r²SCAN single point (24 atoms, 72 k-points): 9 s on 16 vCPUs (AMD EPYC).", "Our DFT code, r²SCAN single point with band energies, 3 runs (24 atoms, 16 k-points): from 11 s (bands at 36 k-points) to 13 s (bands at 52 k-points) on 16 vCPUs (AMD EPYC), summing to 36 s.", "Our DFT code, r²SCAN single point with band energies (24 atoms, 32 k-points, bands at 4 k-points): 28 s on 4 vCPUs (AMD EPYC).", "Our DFT code, HSE06 single point with band energies (24 atoms, 20 k-points, bands at 10 k-points): 6.6 min on 32 vCPUs (AMD EPYC).", "Our DFT code, r²SCAN DFPT Γ-point phonons, permittivity and Born charges with their ground state (24 atoms, 36 k-points, further k-points of its own for the field's response): 2.3 min on 16 vCPUs (AMD EPYC).", "pydefect, finite-size charge corrections, 14 runs: 2 to 3 s each on 4 vCPUs, summing to 32 s.", "Its runs, timed or not, include those on the perfect crystal, and the semilocal search for the defect's structures."]}}